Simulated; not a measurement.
{"subject": "Diffusion of one Pt adatom at an A step (with a square microfacet) of Os(0001)", "series": ["Adatoms at an A step (with a square microfacet) of Os(0001), in which the adatom changes", "Pt adatoms at an A step (with a square microfacet) of metals' close-packed faces, in which the substrate's metal changes"], "substrate": "The cell has Os₁₀₈ and one adatom, in 8.19 × 19.40 Å at 90°, and is 24.6 Å high. It was cut from the hcp crystal (a = 2.731 Å in r²SCAN+rVV10, and r²SCAN+rVV10's c/a of 1.578), with close-packed rows along x, and its lowest 54 atoms are held. The slab is the vicinal (1 0 -1 8) face, whose straight steps have no kinks and lie only four or five rows apart. The clean slab was relaxed in each semilocal method, also from one random shake, which found nothing lower by over 0.02 eV. No other reconstruction was tried, whatever the real face does.", "method": {"r²SCAN+rVV10": "Plane-wave PAW in the DFT code, with a cutoff of 570 eV (the middle of a smooth one), 4 × 2 k-points shifted off Γ, Gaussian smearing of 0.15 eV extrapolated to zero, and a dipole correction. Sites and saddles were run without spin, unless a test of each found a lower magnetic state. Each site and saddle is converged to 0.03 eV/Å on DFT's own forces, and each saddle's DFT curvature along its path is negative or nearly zero, unless a doubt says otherwise. Forces had an SCF tolerance of 1e-6 eV an atom, which is looser than the default. Each energy had the default, and the program's search for lower electronic states.", "PBEsol": "Converged in the same way at its own lattice constant (-0.1%), with a cutoff of 420 eV. Its points began at r²SCAN+rVV10's, and it had no search of its own for other sites or paths.", "RPBE": "Converged in the same way at its own lattice constant (+1.2%), with a cutoff of 420 eV. Its points began at r²SCAN+rVV10's, and it had no search of its own for other sites or paths.", "search": "The learned potential PET-MAD-S v1.6.0, corrected to this case's 30 r²SCAN+rVV10 points, proposed the structures. From 18 unlike places it found 7 sites and traced 4 paths between sites, and 2 exchanges with one surface atom, of which DFT followed the lowest if it came within about 0.6 eV of the hops. Every energy here is DFT's, but which sites a saddle joins, and the stability of each point in other directions, rest on that corrected potential. An exchange that DFT didn't follow can still end far below the adatom's lowest site.", "left_out": "The energies have no zero-point or thermal part, and no spin–orbit coupling. The cell is neutral, and the surface has no defects but those named."}, "known_errors": ["Against 5 measured barriers along steps, r²SCAN+rVV10's median error is 35% (0.27 eV), and against 10 measured Ehrlich–Schwoebel barriers it is 0.15 eV (120% of their mean size), with 0.68 eV the worst. PBEsol's are 39% and 136%, and RPBE's 30% and 98%. Always guessing the median measured value would err by 18% and 0.05 eV (44%), so both miss our marks. It was noticed afterwards that one measured descent probably counts from a trap at the step's brink. Counted so, r²SCAN+rVV10's median error falls to 0.10 eV (85%), which still misses. Real steps have kinks, at which descent can be easier. On flat faces, mostly of metals, r²SCAN+rVV10's barriers have a median error of 26% against 87 measurements, which misses our mark of 20%.", "Against 26 measured adsorption energies of metal atoms, nearly all on metals, r²SCAN+rVV10's median error is 26% (0.53 eV; always guessing the measured median gives 15%), and it binds too strongly in 21. That misses our mark of 10%.", "A harder search from other starts, begun on another potential, was made for 7 random cases of this sort (1 slower one had not ended, and may do worse). It changed none of 27 barriers by over 0.03 eV, and 1 more had a value in only one of the searches. Rearranged structures are only met by chance, and it met one over 0.1 eV below the usual search's lowest in none of those cases.", "In 4 random cases at steps, one more layer with a finer k-mesh and more vacuum changed barriers by a mean of 0.02 eV (4% of their mean size) and at most 0.05 eV, and adsorption energies by a mean of 0.01 eV (1% or less of their mean size) and at most 0.01 eV. It changed one case's Ehrlich–Schwoebel barriers by more, from +0.09 to -0.06 eV by a hop, and from -0.07 to -0.16 by exchange. Wider terraces weren't tried. "], "meanings": "An adsorption energy is from the clean slab and the free atom, and is negative where the atom binds. The terrace's hop runs along the step, between the first and second rows behind the edge's own. A barrier for descending counts from the lowest site at the brink, or from the terrace's if the brink has none. An Ehrlich–Schwoebel barrier is the descent's saddle less that of the terrace's hop. In an exchange the adatom takes the place of an atom of the edge, and pushes it out to the step's foot. Exchange on the terrace and along the foot isn't covered, though on some (100) faces it is the terrace's easier move.", "energies_eV": {"barrier for hopping on the terrace": {"r²SCAN+rVV10": 0.418, "PBEsol": 0.401, "RPBE": 0.345}, "barrier for hopping along the step's foot": {"r²SCAN+rVV10": 0.982, "PBEsol": 1.015, "RPBE": 0.865}, "barrier for descending by a hop": {"r²SCAN+rVV10": 0.431, "PBEsol": 0.468, "RPBE": 0.336}, "adsorption energy at the step's foot": {"r²SCAN+rVV10": -7.081, "PBEsol": -7.342, "RPBE": -5.872}}, "agreement_between_methods": ["The barrier for hopping along the step's foot spans 0.150 eV among these 3 methods, or 16% of their mean size.", "The adsorption energy at the step's foot spans 1.470 eV among these 3 methods, or 22% of their mean size.", "They agree on the sign of each energy that more than one of them gives."], "rates_per_second": {"about": "At 25, 100, 250 and 400 °C, for crossing one copy of that saddle from the site that its barrier counts from, by transition-state theory with no tunnelling or recrossing. Every method takes r²SCAN+rVV10's prefactors, which treat the adatom alone, on a held slab, as a quantum harmonic oscillator. The prefactors haven't been checked against measurements, and an error of 0.1 eV in a barrier changes a rate 49-fold at 25 °C and 5.6-fold at 400 °C.", "hopping on the terrace": {"prefactor": "2.2e12, 2.2e12, 2.2e12, 2.2e12 (from vibrations of 2.3, 2.4 and 4.5 THz at the site, and 2.5 and 4.6 THz across the saddle)", "r²SCAN+rVV10": "1.9e5, 5.0e6, 2.1e8, 1.6e9", "PBEsol": "3.7e5, 8.5e6, 3.0e8, 2.2e9", "RPBE": "3.3e6, 4.9e7, 1.1e9, 5.8e9", "fastest_over_slowest": "17, 9.7, 5, 3.5"}, "hopping along the step's foot": {"prefactor": "4.5e12, 4.5e12, 4.5e12, 4.5e12 (from vibrations of 2.8, 3.0 and 4.4 THz at the site, and 1.8 and 4.6 THz across the saddle)", "r²SCAN+rVV10": "1.1e-4, 2.5e-1, 1.6e3, 2.0e5", "PBEsol": "3.1e-5, 8.8e-2, 7.5e2, 1.1e5", "RPBE": "1.1e-2, 9.3e0, 2.1e4, 1.5e6", "fastest_over_slowest": "3.4e2, 1.1e2, 28, 13"}, "descending by a hop": {"prefactor": "1.7e12, 1.7e12, 1.7e12, 1.7e12 (from vibrations of 2.0, 2.1 and 4.8 THz at the site, and 2.4 and 4.8 THz across the saddle)", "r²SCAN+rVV10": "9.1e4, 2.6e6, 1.2e8, 1.0e9", "PBEsol": "2.1e4, 8.3e5, 5.4e7, 5.5e8", "RPBE": "3.7e6, 5.1e7, 1.0e9, 5.3e9", "fastest_over_slowest": "1.7e2, 61, 19, 9.7"}}, "sites_and_saddles_in_r²SCAN+rVV10": {"terrace site": {"nearest_neighbours_A": "3 Os at 2.53", "distance_beyond_the_edge's_row_A": -2.98, "height_over_the_edge's_row_A": 1.93, "most_displaced_atom_of_the_slab": "Os, by 0.14 Å", "adatom's_Bader_charge_e": -0.38, "adatom's_Hirshfeld_moment_muB": 0.02, "cell's_moment_muB": 1.66, "change_in_the_work_function_eV": -0.19, "atoms_around_the_adatom_A": "Pt 0.00 0.00 0.00; Os -1.47 1.24 -1.64; Os 1.47 1.24 -1.64; Os 0.00 -1.27 -2.19; Os 0.00 3.42 -1.22; Os -2.75 -1.16 -2.22; Os 2.75 -1.16 -2.22; Os 0.00 0.85 -3.90"}, "saddle on the terrace": {"energy_over_the_terrace_site_eV": 0.418, "nearest_neighbours_A": "1 Os at 2.48, 1 Os at 2.49", "distance_beyond_the_edge's_row_A": -3.47, "height_over_the_edge's_row_A": 2.06, "most_displaced_atom_of_the_slab": "Os, by 0.11 Å", "adatom's_Bader_charge_e": -0.35, "adatom's_Hirshfeld_moment_muB": 0.01, "cell's_moment_muB": 1.72, "change_in_the_work_function_eV": -0.17, "adatom's_rough_share_of_the_motion_along_the_path": 0.96, "atoms_around_the_adatom_A": "Pt 0.00 0.00 0.00; Os -0.81 -0.73 -2.23; Os 0.65 1.73 -1.67; Os 1.93 -0.66 -2.21; Os -2.15 1.68 -1.70; Os 0.57 -2.95 -2.76; Os 3.33 1.68 -1.72; Os -0.80 3.88 -1.24"}, "site at the brink": {"energy_over_the_terrace_site_eV": -0.327, "nearest_neighbours_A": "2 Os at 2.53, 1 Os at 2.60", "distance_beyond_the_edge's_row_A": -0.58, "height_over_the_edge's_row_A": 2.04, "most_displaced_atom_of_the_slab": "Os, by 0.06 Å", "adatom's_Bader_charge_e": -0.38, "adatom's_Hirshfeld_moment_muB": 0.0, "change_in_the_work_function_eV": -0.19, "atoms_around_the_adatom_A": "Pt 0.00 0.00 0.00; Os 1.39 1.06 -1.83; Os -1.39 1.06 -1.83; Os 0.00 -1.16 -2.32; Os 2.75 -1.16 -2.34; Os -2.75 -1.16 -2.34; Os 0.00 0.84 -4.00"}, "saddle of the descent by a hop": {"energy_over_the_terrace_site_eV": 0.104, "nearest_neighbours_A": "2 Os at 2.45", "distance_beyond_the_edge's_row_A": 0.65, "height_over_the_edge's_row_A": 1.97, "most_displaced_atom_of_the_slab": "Os, by 0.08 Å", "adatom's_Bader_charge_e": -0.39, "adatom's_Hirshfeld_moment_muB": 0.0, "change_in_the_work_function_eV": -0.12, "adatom's_rough_share_of_the_motion_along_the_path": 0.95, "atoms_around_the_adatom_A": "Pt 0.00 0.00 0.00; Os -1.41 -0.18 -2.00; Os 1.41 -0.17 -2.00; Os 0.00 -2.35 -2.54; Os 0.00 -0.36 -4.21; Os -1.37 1.95 -3.67; Os 1.37 1.95 -3.67; Os -2.74 -2.35 -2.55; Os 2.74 -2.35 -2.55"}, "site at the step's foot": {"nearest_neighbours_A": "2 Os at 2.61, 2 Os at 2.65, 1 Os at 2.80", "distance_beyond_the_edge's_row_A": 2.3, "height_over_the_edge's_row_A": 0.08, "most_displaced_atom_of_the_slab": "Os, by 0.03 Å", "adatom's_Bader_charge_e": -0.4, "adatom's_Hirshfeld_moment_muB": 0.0, "change_in_the_work_function_eV": -0.01, "atoms_around_the_adatom_A": "Pt 0.00 0.00 0.00; Os -1.40 -0.06 -2.20; Os 1.40 -0.06 -2.20; Os -1.36 -2.20 -0.58; Os 1.36 -2.20 -0.58; Os 0.00 2.20 -1.73; Os 0.00 -2.41 -2.74; Os -2.74 2.21 -1.76; Os 2.74 2.21 -1.76"}, "saddle along the step's foot": {"energy_over_the_terrace_site_eV": -0.423, "nearest_neighbours_A": "1 Os at 2.47, 1 Os at 2.66, 1 Os at 2.85, 1 Os at 2.90", "distance_beyond_the_edge's_row_A": 2.76, "height_over_the_edge's_row_A": 0.12, "most_displaced_atom_of_the_slab": "Os, by 0.11 Å", "adatom's_Bader_charge_e": -0.35, "adatom's_Hirshfeld_moment_muB": 0.0, "change_in_the_work_function_eV": -0.04, "adatom's_rough_share_of_the_motion_along_the_path": 0.99, "atoms_around_the_adatom_A": "Pt 0.00 0.00 0.00; Os -0.05 -0.50 -2.42; Os -0.05 -2.56 -0.73; Os 1.31 1.72 -1.86; Os -1.40 1.72 -1.86; Os 2.69 -0.51 -2.36; Os -2.79 -0.51 -2.36; Os 2.69 -2.66 -0.71; Os -2.79 -2.65 -0.71"}}, "clean_surface": {"work_function_eV": {"r²SCAN+rVV10": 5.12, "PBEsol": 5.11, "RPBE": 4.85}}, "free_atom": {"moment_muB": {"r²SCAN+rVV10": 2.0, "PBEsol": 2.0, "RPBE": 2.0}, "has_fractional_occupations_in": ["PBEsol"]}, "run_times": ["r²SCAN+rVV10 relaxation of a bulk metal in the DFT code (2 atoms): 18 s on 8 vCPUs (AMD EPYC).", "r²SCAN+rVV10 relaxation of a clean slab (108 atoms): 120 s on one H100.", "search for sites and paths on the learned potential PET-MAD-S v1.6.0 (109 atoms): 500 s on 8 vCPUs (AMD EPYC).", "r²SCAN+rVV10 single points that steer the search in the DFT code, 6 runs (109 atoms): 30 to 77 s each on one H100.", "search for sites and paths on the learned potential PET-MAD-S v1.6.0, corrected to the DFT points so far, 2 runs (109 atoms): 360 to 387 s each on 8 vCPUs (Intel Xeon).", "r²SCAN+rVV10 points that settle a minimum, and its search for lower states, in the DFT code, 3 runs (109 atoms): 105 to 215 s each on one H100.", "r²SCAN+rVV10 points that settle a saddle, and its search for lower states, in the DFT code, 3 runs (109 atoms): 110 to 213 s each on one H100.", "r²SCAN+rVV10 single point of a clean slab, with the search for lower states, in the DFT code (108 atoms): 113 s on one H100.", "r²SCAN+rVV10 states of a free atom in the DFT code (1 atoms): 323 s on 8 vCPUs (AMD EPYC).", "r²SCAN+rVV10 single points for the adatom's vibrations in the DFT code, 6 runs (109 atoms): 41 to 94 s each on one H100.", "PBEsol relaxation of a bulk metal in the DFT code (2 atoms): 9 s on 8 vCPUs (AMD EPYC).", "PBEsol relaxation of a clean slab, 2 runs (108 atoms): 11 to 28 s each on one H100.", "PBEsol single point of a clean slab, with the search for lower states, in the DFT code (108 atoms): 26 s on one H100.", "PBEsol states of a free atom in the DFT code (1 atoms): 16 s on 8 vCPUs (AMD EPYC).", "PBEsol points that settle a minimum, and its search for lower states, in the DFT code, 3 runs (109 atoms): 34 to 35 s each on one H100.", "PBEsol points that settle a saddle, and its search for lower states, in the DFT code, 3 runs (109 atoms): 44 to 49 s each on one H100.", "RPBE relaxation of a bulk metal in the DFT code (2 atoms): 9 s on 8 vCPUs (AMD EPYC).", "RPBE relaxation of a clean slab, 2 runs (108 atoms): 13 to 44 s each on one H100.", "RPBE single point of a clean slab, with the search for lower states, in the DFT code (108 atoms): 28 s on one H100.", "RPBE states of a free atom in the DFT code (1 atoms): 24 s on 8 vCPUs (AMD EPYC).", "RPBE points that settle a minimum, and its search for lower states, in the DFT code, 3 runs (109 atoms): 41 to 45 s each on one H100.", "RPBE points that settle a saddle, and its search for lower states, in the DFT code, 3 runs (109 atoms): 41 to 52 s each on one H100."]}